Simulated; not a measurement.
{"formula": "FrAuS2", "space_group": "Cmcm", "property": "spin–orbit splittings at the band edges", "method": {"name": "r²SCAN with spin–orbit coupling", "program": "dft", "known_error": "In our tests on 11 semiconductors with no atom heavier than tellurium, r²SCAN's split-off energies were typically 5% under the measured ones (in Carrier and Wei, arXiv:cond-mat/0403409), while its gaps are usually too narrow, and its spin splittings have had only one test against measurement (Sakano et al., arXiv:1205.3005)."}, "notes": ["The bands, and so the gap, were made self-consistent with spin–orbit coupling, with no atom moved.", "The crystal has an inversion, which with time reversal keeps every level twofold, so no band's spins are split.", "Coordinates of k are in the reciprocal axes of the conventional cell.", "The remaining notes are on the crystal's structure and ground state.", "Nearly all the compounds of Fr from which the hull is built are copies of like elements' compounds, so a missing competing phase is likelier than usual.", "The gap in r²SCAN+rVV10 is typically 20 to 30% too narrow, by our tests."], "values": {"r²SCAN_gap_without_the_coupling_eV": 1.28, "r²SCAN_gap_with_the_coupling_eV": 1.29, "valence_top_at": "near k = (0.42, 0, 0)", "conduction_bottom_at": "near k = (0.05, 1, 0.5)", "valence_spin_splitting_meV": 0, "valence_spin_splitting_coefficient_α_eV_Å": 0, "conduction_spin_splitting_meV": 0, "conduction_spin_splitting_coefficient_α_eV_Å": 0}, "structure": {"cell": {"a": 6.309, "b": 13.796, "c": 7.014}, "sites": [["Fr", "4c", 0, 0.1636, 0.25], ["Au", "4c", 0, 0.4983, 0.25], ["S", "8f", 0, 0.3861, 0.5024]], "relaxed_in": "r²SCAN+rVV10", "starting_structure": "a guess, made by putting other elements into another crystal's structure, with its cell estimated from like compounds, by learned potentials and a fit to DFT's volumes"}, "ground_state": {"method": "r²SCAN+rVV10", "program": "dft", "energy_above_hull_meV_per_atom": 39, "magnetic_order": "none"}, "notes_on_the_results": {"notes": ["Without the coupling, neither edge is a threefold level that lies clear of the other bands, so no split-off energy is given."]}, "run_times": {"this_property": ["r²SCAN single point, 2 runs (8 atoms): 13 s (36 k-points) and 30 s (144 k-points) on 4 vCPUs (Intel Xeon).", "r²SCAN single point with band energies, 3 runs (8 atoms, 36 k-points): from 13 s (bands at 7 k-points) to 29 s (bands at 64 k-points) on 4 vCPUs (Intel Xeon), summing to 63 s.", "r²SCAN+SOC single point with band energies (8 atoms, 36 k-points, with a search for the band edges over many further k-points): 4.2 min on 16 vCPUs (Intel Xeon).", "Together these used 74 vCPU-minutes."]}}